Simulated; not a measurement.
{"formula": "Sc6AlTe2", "space_group": "P-62m", "property": "orbital make-up of the electronic states", "method": {"name": "r²SCAN, with Löwdin's projections of the states", "program": "our DFT code", "known_error": "In our tests on 61 crystals, our DFT code and VASP agreed within 0.05 eV on a centre and 1 point on a share nine times in ten, but another choice of orbitals often changes a share by 10 to 60% of itself, and typically moves a centre by 0.1 eV, or by 0.3 for an early metal's d and 0.7 for a metal's p."}, "notes": ["Our DFT code projects the states on free atoms' orbitals, made orthogonal by Löwdin's method, and our own script averages over energy, so counts and shares are approximate.", "A shell's centre is the mean energy of the middle 80% of its filled states, over all its element's atoms, and its marks are the means around their 10% and 90% points. Its count includes its share of the bonds, so a formally empty shell has one too.", "Energies are from the Fermi level, and states are counted down to −17 eV. A shell may have gaps between its marks, so its centre is a mean and needn't be a level. Weight in a distant band can pull a mark far out, and the centre too.", "Densities of states are of both spins, and are converged to about 5%, except beside narrow peaks and in dips. Those at the Fermi level are averaged over about 0.1 eV, so beside a steep edge they take in its tail.", "The rest of the states lies in shells that aren't named, such as most elements' outer s, or in no orbital, as between the atoms. Most metals' empty p shells aren't projected on, so their neighbours' counts and shares take in part of that weight.", "The d shell of Sc is wide enough to take in part of the neighbours' states, so its weight in the filled states and at the Fermi level can be too high.", "These states are calculated without spin–orbit coupling, which would split Te 5p."], "caution": "The crystal's structure or ground state is in some doubt; see the notes after the results.", "values": {"filled_shells": {"Sc 3d": {"electrons_per_atom": 2.0, "centre_eV": -1.26, "lower_mark_eV": -4.8, "upper_mark_eV": -0.2}, "Al 3p": {"electrons_per_atom": 2.8, "centre_eV": -1.78, "lower_mark_eV": -3.1, "upper_mark_eV": -0.6}, "Te 5s": {"electrons_per_atom": 1.7, "centre_eV": -12.83, "lower_mark_eV": -13.1, "upper_mark_eV": -11.8}, "Te 5p": {"electrons_per_atom": 4.6, "centre_eV": -4.63, "lower_mark_eV": -5.7, "upper_mark_eV": -3.1}}, "states_at_the_fermi_level_per_eV_per_atom": 0.75, "mean_states_per_eV_per_atom_in_ranges_from_the_fermi_level": {"−1.5 to 0 eV": 0.75, "−0.3 to 0 eV": 1.02, "0 to 0.3 eV": 0.98, "0 to 1.5 eV": 0.94}, "shares_at_the_fermi_level_percent": {"Sc 3d": 86, "Al 3p": 3, "Te 5p": 1, "the rest": 10}, "states_at_the_fermi_level_per_eV_per_atom_of_its_element": {"Sc 3d": 0.97, "Al 3p": 0.18, "Te 5s": 0.004, "Te 5p": 0.039}}, "structure": {"cell": {"a": 7.681, "c": 4.033}, "sites": [["Sc", "3f", 0.3946, 0, 0], ["Sc", "3g", 0.7551, 0, 0.5], ["Al", "1a", 0, 0, 0], ["Te", "2d", "1/3", "2/3", 0.5]], "relaxed_in": "r²SCAN", "starting_structure": "a calculated one from the Alexandria database"}, "ground_state": {"method": "r²SCAN", "program": "our DFT code", "energy_above_hull_meV_per_atom": 20, "magnetic_order": "ferromagnetic", "kind_of_order_is_decided_in_this_method": false}, "notes_on_the_results": {"notes": ["Within 1.5 eV of the Fermi level the density of states, per eV and atom and averaged over about 0.1 eV, is highest (1.64) at +1.15 eV. Within 1.5 eV of the Fermi level it is lowest (0.10) at −1.25 eV.", "The remaining notes are on the crystal's structure and ground state.", "The magnetic order is undecided, since the lowest states are too close to rank with confidence. DFT often gives a metal weak moments that the real one lacks, so this one's may not be real."]}, "run_times": {"this_property": ["Our DFT code, r²SCAN single point with density of states (9 atoms, 324 k-points, 1,600-point k-mesh for the density of states, spin-polarised): 54 s on 16 vCPUs (AMD EPYC)."]}}